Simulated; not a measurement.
{"what": "The passage of one In atom through monolayer 1T-SnS₂ with one S vacancy in the upper face.", "series": ["Metals through monolayer 1T-SnS₂ with one S vacancy in the upper face (the metal changes)", "In through openings in monolayer 1T-SnS₂ (the opening changes)", "In through sheets with one chalcogen vacancy in the upper face (the sheet changes)"], "method": "Plane-wave PAW DFT in our DFT code, with a smooth cutoff about 360 eV, Gaussian smearing of 0.01 eV, a dipole correction and a search for lower electronic states at each minimum and top. Structures, and every value that names no other method, are from r²SCAN+rVV10 on Γ alone, at its own lattice constant. The values of HSE06+rVV10, rev-vdW-DF2, RPBE are single points at those structures, and not their own minima or saddles. HSE06's rVV10 has our DFT code's own fitted damping. RPBE has no dispersion. Each value under energies includes the change that r²SCAN+rVV10 gave on a Γ-centred 3×3 k-mesh. The periodic cell is neutral, with one guest, and the sheet free-standing, with no substrate, metal film or field. Energies are static, with no zero-point or thermal terms, and with collinear spin and no spin–orbit coupling.", "search": "The learned potential PET-MAD-S 1.6 proposed the structures: it dropped the atom on up to ten spots of each face (or of one, where they're alike) and put it at 16 random places in the sheet, all within 2.7 Å of the defect's middle, and relaxed 8 ways through, of which 1 had its minima relaxed in DFT. The minima and tops given here were then relaxed in r²SCAN+rVV10, with every atom free and the cell fixed, the tops by a climbing elastic band. The atom was also dropped into the widest channel in r²SCAN+rVV10 itself. The path is the lowest over all those hops, which may be joined through copies by symmetry. Hops that looked far lower than the highest weren't climbed. No path was tried on which the atom stays behind in place of one of the sheet's, so a lower route may exist. The landings and the path were chosen on the coarser k-mesh. In choosing the deepest minimum, one more within 0.15 eV of the lowest was also compared on the finer one.", "lab_check": "The barriers are unchecked, as we found no measured one for a metal's passage through a known opening. Against related measurements, mostly on supported sheets or bulk crystals, r²SCAN+rVV10 missed two of our marks. Taking a top under the free atom's energy plus 0.3 eV as passable, it gave 4 of 5 reported outcomes (3 of them inferred with DFT's help), but not the only one that was blocked, Au at bilayer silica. For K on graphene it gave a binding 46% (0.46 eV) stronger, and a height just over 7% lower, than those on graphite, against marks of 25% and 7%. It met our marks on 6 bond lengths in graphene's holes (1.2% off on average; 4 are EXAFS fits of N-doped carbon powders) and on adatoms' sites and magnetism (5 of 6 right, but not Co's site).", "known_errors": "The search can miss a lower path or minimum. A second one, with other random starts and twice the effort, moved 5 of 58 random cases' barriers by over 0.1 eV: one down by 0.4 eV (53%), and four up by 8 to 14%. Another learned potential led DFT to a barrier over 0.1 eV lower in 2 of 27 (by 4 to 5%), and to such a deeper minimum in 1 of 28 (by 7% of its binding). Cells about twice as large moved 10 barriers by 0.05 eV on average (1.5% of their mean, but 45% of the smallest), and their binding energies by up to 7%, though the cases that depend most on the k-mesh weren't among them. In 4 cases VASP, on the same structures, differed by up to 0.02 eV in the barrier (at most 8%) and up to 0.13 eV in the binding energy (29% of that one).", "definitions": "A minimum counts if the guest has pulled none of the sheet's atoms from its place and lies within 3.5 Å of the defect's axis, or else only where no other was found. A landing is the lowest such one that an atom dropped from that side relaxed into, which can lie within the sheet, or at which the proposed paths stopped at over 2.0 Å from the middle on that side, if the way from there has the same top. A barrier is the path's top over that landing, so it leaves out the energy to get away again afterwards. The binding energy is the free atom's and the empty sheet's, less that of the deepest minimum that counts, which needn't lie on the path. A height is over the sheet's middle plane, as that lies about the atom. The solid metal is tetragonal In. An atom is out of its place if it has lost over half of its bonds or, except at a landing, if the guest has taken its site. Such exchanges weren't searched for, and can lie much deeper.", "empty_sheet": {"cell": "Sn16S31", "unstrained_lattice_constant_A": 3.655, "faces_are_alike": false, "widest_straight_channel_radius_to_the_nuclei_A": 1.97, "cell_moment_muB": {"r²SCAN+rVV10": 0.0, "HSE06+rVV10": 0.0, "rev-vdW-DF2": 0.0, "RPBE": 0.0}, "highest_filled_and_lowest_empty_level_from_the_upper_vacuum_eV": {"r²SCAN+rVV10": [-6.21, -5.1], "HSE06+rVV10": [-6.47, -4.92]}, "about": "This is the lowest form that was found from starts near the plain cut. One whose atoms have hopped to other sites could be lower.", "largest_move_as_the_opening_relaxed_A": 0.54}, "free_atom_moment_muB": {"r²SCAN+rVV10": 1.0, "HSE06+rVV10": 1.0, "rev-vdW-DF2": 1.0, "RPBE": 1.0}, "energies": {"barrier_from_above_eV": {"r²SCAN+rVV10": 1.92, "HSE06+rVV10": 1.8, "rev-vdW-DF2": 2.03, "RPBE": 2.06}, "barrier_from_below_eV": {"r²SCAN+rVV10": 2.14, "HSE06+rVV10": 2.02, "rev-vdW-DF2": 2.29, "RPBE": 2.32}, "binding_energy_eV": {"r²SCAN+rVV10": 2.66, "HSE06+rVV10": 2.64, "rev-vdW-DF2": 2.67, "RPBE": 2.09}, "top_over_the_free_atom_eV": {"r²SCAN+rVV10": -0.52, "HSE06+rVV10": -0.62, "rev-vdW-DF2": -0.37, "RPBE": 0.23}, "deepest_minimum_over_the_solid_metal_eV": {"r²SCAN+rVV10": -0.01}, "top_over_the_solid_metal_eV": {"r²SCAN+rVV10": 2.13}, "deepest_minimum_over_an_adatom_on_the_perfect_sheet_eV": {"r²SCAN+rVV10": -0.38, "HSE06+rVV10": -0.41, "rev-vdW-DF2": -0.27, "RPBE": -0.3}, "top_over_an_adatom_on_the_perfect_sheet_eV": {"r²SCAN+rVV10": 1.76, "HSE06+rVV10": 1.61, "rev-vdW-DF2": 2.02, "RPBE": 2.03}}, "agreement": {"barrier_from_above": "The 4 functionals span 0.26 eV (14% of r²SCAN+rVV10's value), and agree on the sign.", "binding_energy": "The 4 functionals span 0.58 eV (22% of r²SCAN+rVV10's value), and agree on the sign.", "top_over_the_free_atom": "The 4 functionals span 0.85 eV (163% of r²SCAN+rVV10's value), and differ in sign."}, "rates": {"about": "log₁₀ of the passages a second of an atom at the upper landing, by Arrhenius's law with an assumed, and not calculated, attempt frequency of 10¹³ per second. It leaves out getting away on the far side, and the atom's leaving by easier ways.", "at_100_C": {"r²SCAN+rVV10": -12.9, "HSE06+rVV10": -11.3, "rev-vdW-DF2": -14.4, "RPBE": -14.8, "spread_in_decades": 3.5}, "at_400_C": {"r²SCAN+rVV10": -1.4, "HSE06+rVV10": -0.5, "rev-vdW-DF2": -2.2, "RPBE": -2.4, "spread_in_decades": 1.9}}, "landing_from_above": {"height_A": 2.96, "nearest_neighbours_A": {"S": [2.89, 2.91], "Sn": [3.05]}, "guest_hirshfeld_moment_muB": 0.0, "guest_bader_charge_e": 0.61, "largest_move_of_a_sheet_atom_A": 0.68, "cell_moment_muB": {"r²SCAN+rVV10": 1.0, "HSE06+rVV10": 1.0, "rev-vdW-DF2": 1.0, "RPBE": 1.0}, "highest_filled_and_lowest_empty_level_from_the_upper_vacuum_eV": {"r²SCAN+rVV10": [-5.43, -5.04], "HSE06+rVV10": [-5.58, -4.86]}}, "landing_from_below": {"height_A": -3.67, "nearest_neighbours_A": {"S": [2.8, 2.9, 2.94]}, "guest_hirshfeld_moment_muB": 0.02, "guest_bader_charge_e": 0.71, "largest_move_of_a_sheet_atom_A": 0.32, "cell_moment_muB": {"r²SCAN+rVV10": 1.0, "HSE06+rVV10": 1.0, "rev-vdW-DF2": 1.0, "RPBE": 1.0}, "highest_filled_and_lowest_empty_level_from_the_upper_vacuum_eV": {"r²SCAN+rVV10": [-5.62, -5.28], "HSE06+rVV10": [-5.77, -5.11]}}, "top_of_the_path": {"height_A": 0.07, "nearest_neighbours_A": {"S": [2.47], "Sn": [2.67, 2.68]}, "guest_hirshfeld_moment_muB": 0.01, "guest_bader_charge_e": 0.68, "sheet_bonds_opened": ["S–Sn from 2.54 to 3.11 Å", "S–Sn from 2.57 to 3.76 Å", "S–Sn from 2.55 to 3.23 Å", "S–Sn from 2.55 to 3.05 Å"], "largest_move_of_a_sheet_atom_A": 1.38, "cell_moment_muB": {"r²SCAN+rVV10": 1.0, "HSE06+rVV10": 1.0, "rev-vdW-DF2": 1.0, "RPBE": 1.0}, "highest_filled_and_lowest_empty_level_from_the_upper_vacuum_eV": {"r²SCAN+rVV10": [-5.36, -5.06], "HSE06+rVV10": [-5.49, -4.89]}, "energy_of_bending_the_sheet_alone_eV": 3.57}, "path": {"about": "From above to below, in r²SCAN+rVV10, without the finer mesh. Energies count from the landing from above, and the images' include the smearing's entropy.", "steps": [{"minimum_eV": 0.0, "height_A": 2.96, "nearest_neighbours_A": {"S": [2.89, 2.91], "Sn": [3.05]}}, {"hop": "climbed", "top_eV": 1.85, "images_height_A": [2.96, 2.91, 2.7, 1.15, 0.07, -1.08, -1.96, -2.35, -0.58], "images_eV": [0.0, 0.12, 0.42, 1.11, 1.85, 1.43, 0.8, 0.52, -0.19], "images_cell_moment_muB": [1.0, 1.0, 1.0, 1.0, 1.0, 1.0, 1.0, 1.0, 1.0]}, {"minimum_eV": -0.19, "height_A": -0.58, "nearest_neighbours_A": {"S": [2.49, 2.52, 2.53], "Sn": [2.87]}}, {"hop": "climbed", "top_eV": 0.68, "images_height_A": [-0.58, -0.87, -1.23, -2.01, -3.73, -3.67], "images_eV": [-0.19, -0.27, 0.14, 0.68, 0.05, -0.22], "images_cell_moment_muB": [1.0, 1.0, 1.0, 1.0, 1.0, 1.0], "its_dips_relaxed": [{"minimum_eV": -0.27, "height_A": -0.92, "nearest_neighbours_A": {"S": [2.43, 2.45, 2.45, 2.6]}}]}, {"minimum_eV": -0.22, "height_A": -3.67, "nearest_neighbours_A": {"S": [2.8, 2.9, 2.94]}}], "crosses_this_far_from_the_axis_A": 0.4}, "structures": {"about": "Cartesian positions in Å, from r²SCAN+rVV10, of the guest and of 24 of the sheet's atoms about its way.", "cell": [[14.62, 0.0, 0.0], [-7.31, 12.662, 0.0], [0.0, 0.0, 17.0]], "empty": ["Sn -1.66 0.96 0.51", "S -1.89 -1.12 -1.50", "Sn -3.61 4.19 0.14", "S -1.78 3.39 1.67", "S -3.45 1.99 -1.14", "Sn -0.08 -2.30 -0.35", "S 1.70 -3.05 1.30", "S 0.00 -4.39 -1.63", "Sn 1.95 1.22 -0.35", "S 3.49 0.05 1.30", "S 1.73 -1.00 -1.58", "Sn -0.02 4.22 0.03", "S 1.86 3.09 1.40", "S 0.03 2.20 -1.50", "S -1.86 5.27 -1.41", "Sn 3.62 -2.09 -0.10", "S 3.81 2.20 -1.63", "Sn -5.43 1.03 0.14", "S -3.83 -0.15 1.67", "S -5.50 -1.03 -1.41", "Sn -1.86 -5.31 -0.01", "Sn -3.67 -2.10 0.03", "S -1.75 -3.16 1.40", "S -3.67 -4.22 -1.45"], "landing_from_above": ["In -1.34 0.75 2.85", "Sn -1.62 1.00 -0.17", "S -1.86 -1.16 -1.65", "Sn -3.63 4.21 0.11", "S -1.81 3.35 1.63", "S -3.60 2.08 -1.35", "Sn -0.01 -2.32 -0.42", "S 1.70 -3.08 1.32", "S 0.00 -4.43 -1.64", "Sn 1.81 1.12 -0.06", "S 3.64 -0.04 1.47", "S 1.80 -1.08 -1.59", "Sn 0.00 4.26 0.05", "S 1.82 3.22 1.53", "S 0.05 2.31 -1.61", "S -1.85 5.29 -1.39", "Sn 3.64 -2.09 -0.04", "S 3.67 2.12 -1.43", "Sn -5.46 1.05 0.10", "S -3.79 -0.13 1.61", "S -5.50 -1.03 -1.42", "Sn -1.85 -5.32 -0.03", "Sn -3.66 -2.10 0.00", "S -1.70 -3.07 1.34", "S -3.66 -4.21 -1.46"], "landing_from_below": ["In -1.78 1.21 -3.38", "Sn -1.64 0.99 0.52", "S -1.87 -1.13 -1.59", "Sn -3.62 4.24 0.15", "S -1.80 3.38 1.66", "S -3.47 2.01 -1.15", "Sn -0.02 -2.32 -0.45", "S 1.70 -3.08 1.28", "S 0.00 -4.43 -1.68", "Sn 1.81 1.11 -0.09", "S 3.64 -0.05 1.43", "S 1.79 -1.07 -1.63", "Sn -0.01 4.27 0.06", "S 1.83 3.23 1.49", "S 0.03 2.29 -1.54", "S -1.85 5.28 -1.41", "Sn 3.63 -2.09 -0.08", "S 3.68 2.12 -1.47", "Sn -5.47 1.02 0.14", "S -3.78 -0.14 1.63", "S -5.49 -1.02 -1.44", "Sn -1.86 -5.32 -0.06", "Sn -3.67 -2.10 0.00", "S -1.71 -3.10 1.30", "S -3.67 -4.21 -1.49"], "top_of_the_path": ["In -0.42 -0.03 0.15", "Sn -2.36 1.31 1.40", "S -1.51 -1.18 -1.74", "Sn -3.73 4.30 0.31", "S -1.91 3.59 2.03", "S -3.51 1.98 -0.74", "Sn 0.49 -2.46 -1.60", "S 1.55 -2.91 0.64", "S 0.02 -4.75 -2.04", "Sn 1.97 1.15 -0.18", "S 3.68 -0.15 1.19", "S 2.31 -1.16 -2.41", "Sn -0.01 4.18 0.10", "S 1.86 3.07 1.49", "S -0.11 2.24 -1.40", "S -1.91 5.18 -1.28", "Sn 3.75 -2.12 -0.50", "S 3.73 2.16 -1.57", "Sn -5.60 1.08 0.43", "S -4.17 0.04 2.31", "S -5.42 -0.91 -1.20", "Sn -1.87 -5.20 0.01", "Sn -3.66 -2.18 0.28", "S -1.65 -3.15 1.41", "S -3.70 -4.18 -1.40"]}, "run_times": ["relaxation with r²SCAN+rVV10 in our DFT code (3 atoms): 7 s on 8 vCPUs (AMD EPYC).", "starting structures, relaxed by the learned potential PET-MAD-S 1.6 (47 atoms): 28 s on 4 vCPUs (AMD EPYC).", "r²SCAN+rVV10 relaxations in our DFT code, with searches for lower electronic states, 25 runs (47 to 48 atoms): 24 to 393 s each on 16 vCPUs (AMD EPYC, AMD EPYC 9755, Intel Xeon, Intel Xeon 6975P-C).", "a search for resting places and paths, by the learned potential PET-MAD-S 1.6 (48 atoms): 497 s on 8 vCPUs (AMD EPYC).", "r²SCAN+rVV10 climbing elastic band in our DFT code, with a search for lower electronic states at its top, 2 runs (48 atoms): 1,748 to 2,124 s each on 16 vCPUs (Intel Xeon).", "single points in our DFT code, with searches for lower electronic states, by r²SCAN+rVV10, rev-vdW-DF2, RPBE, 6 runs (1 to 48 atoms): 144 to 1,033 s each on 16 vCPUs (AMD EPYC, Intel Xeon, Intel Xeon 6975P-C).", "HSE06+rVV10 single point in our DFT code, started from r²SCAN+rVV10's, with searches for lower electronic states, 3 runs (48 atoms): 24 to 44 s each on one H100.", "single points in our DFT code, with searches for lower electronic states, by r²SCAN+rVV10 (47 atoms): 248 s on 16 vCPUs (Intel Xeon).", "HSE06+rVV10 single point in our DFT code, started from r²SCAN+rVV10's, with searches for lower electronic states, 2 runs (1 to 47 atoms): 14 to 35 s each on one H200.", "r²SCAN+rVV10 relaxation of the solid metal in our DFT code (1 atoms): 25 s on 8 vCPUs (AMD EPYC)."]}